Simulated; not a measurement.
{"formula": "Cs2NaIrF6", "space_group": "R-3m", "property": "refractive index and optical absorption", "method": {"name": "r²SCAN by independent particles, moved to HSE06's gap, without excitons, local fields, phonons or spin–orbit coupling", "program": "dft", "known_error": "In our tests on 54 crystals with direct gaps over 1.2 eV, it missed the refractive index measured below the gap by 3% on average, while Abbe numbers were about a quarter too high, and absorption near the edge was often only half the measured."}, "notes": ["If p, d or f levels of Ir form a band edge, spin–orbit coupling mixes them, which can brighten a weak or forbidden transition, though not one that parity forbids.", "If this gap lies between the filled and the empty d levels of Ir, excitations within that shell can absorb light far below it.", "The onsets share the error of HSE06's gap. We have no test on such crystals, and in our tests on nine compounds of Pd, Pt or Ir without moments, none an oxide, fluoride or chloride, HSE06 missed the measured gap by 0.3 eV on average, either way.", "Coordinates of k are in the reciprocal axes of the conventional cell.", "The remaining notes are on the crystal's structure and ground state.", "In our tests on compounds of Rh, Ir, Pd, Pt or Au with oxygen or a halogen, the gap in r²SCAN was typically 30 to 50% narrower than HSE06's, which may itself be too wide.", "With spin–orbit coupling a gap in r²SCAN is usually too narrow, so it needn't be nearer the real one than the gap without."], "caution": "Some of these results are doubtful; see the notes after them.", "values": {"refractive_index_at_long_wavelengths": 1.57, "electronic_permittivity": 2.45, "refractive_index_at_589_nm": 1.58, "birefringence_at_long_wavelengths": 0.003, "birefringence_at_589_nm": 0.004, "abbe_number": 74, "onset_of_direct_absorption_at_1_per_μm_eV": 4.87, "onset_above_band_gap_eV": 0.12, "onset_of_direct_absorption_at_10_per_μm_eV": 8.7, "direct_absorption_at_589_nm_per_μm": 0, "efficiency_of_an_ideal_solar_cell_0.5_μm_thick_by_direct_absorption_percent": 0.0}, "structure": {"cell": {"a": 6.271, "c": 30.773}, "sites": [["Cs", "6c", 0, 0, 0.1277], ["Cs", "6c", 0, 0, 0.2846], ["Na", "6c", 0, 0, 0.4045], ["Ir", "3a", 0, 0, 0], ["Ir", "3b", 0, 0, 0.5], ["F", "18h", 0.1465, 0.8535, 0.4595], ["F", "18h", 0.1539, 0.8461, 0.0369]], "relaxed_in": "r²SCAN", "starting_structure": "a calculated one from the Open Quantum Materials Database"}, "ground_state": {"method": "r²SCAN", "program": "dft", "energy_above_hull_meV_per_atom": 0, "magnetic_order": "none"}, "notes_on_the_results": {"notes": ["Every transition is moved up by 1.65 eV, which makes the least direct gap 4.75 eV, as in HSE06. That is also its band gap.", "The transition across r²SCAN's least direct gap, at the zone-boundary point k = (0, 0.5, 1), is forbidden or nearly so: its Kane energy 2|p|²/m is under 0.01 eV. No transition at that point up to 3.0 eV higher has a mean Kane energy of 1 eV.", "The polarisations' onsets lie close together: their spread, from where one reaches 1 per μm to where all do, is 0.04 eV.", "Up to 12 eV, the mean ε₂, smoothed by 0.1 eV, has peaks of 2.3 at 9.1 eV and 6.0 at 9.9 eV.", "Spin–orbit coupling, which is left out, narrows the least direct gap by 0.33 eV, and may move the onsets by as much."]}, "run_times": {"this_property": ["HSE06 single point with band energies (20 atoms, 25 k-points, bands at 4 k-points): 26 s on 16 vCPUs (Intel Xeon).", "r²SCAN single point with independent-particle optics (20 atoms, 49 k-points, 166 bands, k·p interpolation between the k-points): 29 s on 4 vCPUs (Intel Xeon).", "r²SCAN single point with independent-particle optics (20 atoms, 49 k-points, 1 k-point for the optics, 45 empty bands): 11 s on 4 vCPUs (Intel Xeon).", "Together these used 9.6 vCPU-minutes."]}}